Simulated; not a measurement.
{"formula": "C9H15NOS", "space_group": "P-1", "property": "spin–orbit splittings at the band edges", "method": {"name": "r²SCAN with spin–orbit coupling", "program": "dft", "known_error": "In our tests on 11 semiconductors with no atom heavier than tellurium, r²SCAN's split-off energies were typically 5% under the measured ones (in Carrier and Wei, arXiv:cond-mat/0403409), while its gaps are usually too narrow, and its spin splittings have had only one test against measurement (Sakano et al., arXiv:1205.3005)."}, "notes": ["The bands, and so the gap, were made self-consistent with spin–orbit coupling, with no atom moved.", "The crystal has an inversion, which with time reversal keeps every level twofold, so no band's spins are split.", "Coordinates of k are in the reciprocal axes of the conventional cell.", "The remaining notes are on the crystal's structure and ground state.", "In a crystal of molecules, the gap in r²SCAN+rVV10 was typically 35 to 45% narrower than by G₀W₀ in our tests."], "values": {"r²SCAN_gap_without_the_coupling_eV": 3.73, "r²SCAN_gap_with_the_coupling_eV": 3.73, "valence_top_at": "near k = (0.38, 0.08, −0.25)", "conduction_bottom_at": "zone-boundary point k = (0, 0.5, 0)", "valence_spin_splitting_meV": 0, "valence_spin_splitting_coefficient_α_eV_Å": 0, "conduction_spin_splitting_meV": 0, "conduction_spin_splitting_coefficient_α_eV_Å": 0}, "structure": {"cell": {"a": 5.919, "b": 7.33, "c": 11.446, "alpha": 95.9, "beta": 104, "gamma": 106.15}, "sites": [["C", "2i", 0.0282, 0.22, 0.4545], ["C", "2i", 0.0539, 0.8136, 0.9005], ["C", "2i", 0.0632, 0.7872, 0.77], ["C", "2i", 0.1851, 0.7419, 0.5932], ["C", "2i", 0.2358, 0.7331, 0.9807], ["C", "2i", 0.2454, 0.7756, 0.1149], ["C", "2i", 0.2381, 0.747, 0.7214], ["C", "2i", 0.3472, 0.6911, 0.3137], ["C", "2i", 0.3786, 0.3016, 0.8097], ["H", "2i", 0.1121, 0.2141, 0.5483], ["H", "2i", 0.0586, 0.7431, 0.123], ["H", "2i", 0.1038, 0.9689, 0.936], ["H", "2i", 0.1548, 0.6552, 0.3126], ["H", "2i", 0.1807, 0.5766, 0.9494], ["H", "2i", 0.2426, 0.4097, 0.1266], ["H", "2i", 0.2994, 0.7089, 0.5388], ["H", "2i", 0.2706, 0.1509, 0.7676], ["H", "2i", 0.3007, 0.397, 0.7573], ["H", "2i", 0.3386, 0.9306, 0.1523], ["H", "2i", 0.3634, 0.3286, 0.9025], ["H", "2i", 0.4028, 0.7259, 0.776], ["H", "2i", 0.4173, 0.7947, 0.9681], ["H", "2i", 0.4283, 0.5975, 0.3663], ["H", "2i", 0.4427, 0.8427, 0.3593], ["O", "2i", 0.1894, 0.2678, 0.0922], ["N", "2i", 0.3644, 0.6577, 0.1887], ["S", "2i", 0.1657, 0.1786, 0.3432]], "relaxed_in": "r²SCAN+rVV10", "starting_structure": "a measured one from the Crystallography Open Database"}, "ground_state": {"method": "r²SCAN+rVV10", "program": "dft", "energy_above_hull_meV_per_atom": 153, "magnetic_order": "none"}, "notes_on_the_results": {"notes": ["Without the coupling, neither edge is a threefold level that lies clear of the other bands, so no split-off energy is given.", "The remaining notes are on the crystal's structure and ground state.", "Its volume ends 8% smaller than in the measured structure from which it began. The calculation leaves out thermal and zero-point expansion."]}, "run_times": {"this_property": ["r²SCAN single point, 2 runs (54 atoms): 5 s (24 k-points) and 11 s (100 k-points) on 16 vCPUs (AMD EPYC).", "r²SCAN single point with band energies, 2 runs (54 atoms, 24 k-points): 17 s (bands at 46 k-points) and 18 s (bands at 114 k-points) on 16 vCPUs.", "r²SCAN+SOC single point with band energies (54 atoms, 24 k-points, with a search for the band edges over many further k-points): 15 s on 16 vCPUs (AMD EPYC).", "Together these used 18 vCPU-minutes."]}}